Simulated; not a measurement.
{"material": "amorphous Sb₁₄Se₆₄Te₁₃S₉", "nominal_atomic_percent": {"S": 9.0, "Sb": 14.0, "Se": 64.0, "Te": 13.0}, "how_its_cells_were_made": "A learned potential (a NEP) cooled 6 melts of about 100 atoms (starting temperature 1200 K) at 0.7 K/ps, under 0.3 GPa, and another, PET-MAD, annealed them. VASP, in r²SCAN+rVV10 without spin, then relaxed each glass's atoms and volume at 0 K. The melts were cooled under a load, which was chosen to bring six trial glasses near their measured densities. So fast a quench leaves more disorder than a real glass has, and the composition may really crystallise or unmix.", "cell": "Number 2 of 6. One cell's values scatter about the glass's.", "atoms_in_the_cell": {"S": 9, "Sb": 14, "Se": 64, "Te": 13}, "structure": {"method": "A learned potential's quench, last relaxed in r²SCAN+rVV10 by our DFT code.", "cubic_cell_side_angstrom": 14.646, "positions_angstrom": {"S": [[2.79, 13.17, 8.48], [3.4, 5.84, 1.03], [11.88, 8.19, 4.81], [9.82, 13.81, 9.4], [5.52, 9.52, 7.54], [7.85, 11.91, 7.01], [6.03, 7.67, 14.32], [9.84, 0.99, 14.39], [11.42, 10.86, 10.47]], "Sb": [[0.13, 0.97, 10.31], [9.52, 11.06, 8.79], [1.43, 12.04, 10.27], [13.9, 8.89, 10.83], [12.12, 9.22, 7.08], [10.01, 7.66, 11.0], [1.89, 9.47, 5.82], [11.61, 13.22, 11.07], [5.14, 10.64, 2.86], [14.4, 6.29, 2.44], [7.95, 5.21, 12.77], [8.43, 9.85, 4.78], [5.12, 6.25, 2.75], [8.08, 10.28, 12.89]], "Se": [[10.73, 12.35, 0.32], [5.8, 11.72, 7.67], [8.16, 14.57, 10.71], [3.99, 12.29, 4.85], [7.31, 1.64, 9.41], [6.92, 14.21, 4.7], [10.99, 10.15, 0.81], [8.53, 7.79, 3.13], [1.62, 5.79, 7.52], [9.18, 12.63, 13.09], [2.39, 0.4, 13.11], [6.31, 4.22, 1.57], [3.63, 10.68, 10.52], [8.1, 3.13, 4.62], [0.28, 5.5, 0.03], [2.66, 8.5, 3.48], [5.46, 2.55, 13.07], [7.73, 6.53, 10.55], [13.28, 6.9, 9.25], [4.11, 7.08, 10.26], [11.7, 5.67, 10.56], [13.32, 13.33, 2.24], [8.43, 4.25, 2.58], [13.69, 2.42, 3.36], [10.53, 3.08, 14.07], [14.1, 2.93, 13.34], [3.84, 7.8, 0.03], [0.79, 8.69, 2.05], [6.31, 0.41, 13.78], [4.52, 4.78, 4.89], [9.61, 4.68, 7.8], [0.37, 12.38, 0.93], [7.63, 4.51, 6.49], [1.17, 8.09, 12.36], [7.52, 10.42, 10.36], [11.92, 6.78, 1.7], [13.34, 13.8, 9.15], [0.54, 10.07, 8.84], [0.93, 14.64, 5.37], [2.98, 3.08, 10.12], [14.57, 10.72, 4.61], [9.74, 8.52, 8.0], [10.38, 2.46, 8.02], [13.91, 11.55, 13.63], [9.77, 3.56, 11.88], [11.16, 11.67, 6.69], [4.86, 12.38, 11.6], [4.26, 12.45, 1.12], [0.33, 7.41, 6.22], [5.77, 1.23, 5.97], [6.92, 9.32, 0.98], [6.0, 8.91, 5.45], [2.29, 2.88, 2.5], [9.64, 7.0, 13.66], [10.36, 0.58, 3.37], [13.95, 3.22, 9.27], [13.29, 0.86, 12.53], [5.66, 11.17, 13.46], [7.61, 11.57, 2.97], [1.82, 2.46, 13.9], [7.87, 0.91, 0.76], [5.65, 0.44, 8.14], [9.23, 14.31, 5.2], [13.08, 9.48, 14.23]], "Te": [[2.12, 3.98, 4.84], [13.44, 1.09, 1.23], [11.24, 2.94, 4.02], [12.37, 6.03, 13.9], [2.22, 5.92, 11.5], [4.17, 1.29, 11.22], [4.06, 6.18, 7.82], [10.01, 6.66, 4.94], [1.98, 0.62, 7.62], [12.73, 2.67, 7.1], [2.79, 13.5, 2.98], [13.96, 12.7, 6.08], [4.2, 1.27, 2.52]]}}, "density": {"method": "The volume that VASP's r²SCAN+rVV10 gave after the learned potential's quench.", "known_error": "It was about 4% under the measured density in 32 chalcogenide glasses and films.", "g_per_cm3": 4.6}, "thermal_conductivity": {"method": "Calculated by the harmonic theory of Allen and Feldman, in r²SCAN+rVV10 without spin, by our plane-wave PAW DFT code. That relaxed the cell's atoms again at its volume, to 0.003 eV/Å, and found its force constants by perturbation theory, at 300 eV and Γ. They were interpolated to 4×4×4 wavevectors. The long-ranged forces of the Born charges are left out in this cell, where the filled and empty levels at that k-point, which may be a defect's, lie within 0.5 eV, and the levels there are smeared by 0.05 eV. A mode's diffusivity sums its couplings to the others by the heat flux, and we gave that sum's delta function a Gaussian's standard deviation of 0.32 meV, which is four spacings of the lower half of the modes. The modes have Bose–Einstein statistics, and the structure is frozen at every temperature. Anharmonicity, the long free paths of sound waves, any electrons' heat and a film's interfaces are left out.", "known_error": "It usually reads low, and it failed its check on changes. For about 35 chalcogenide glasses and films at room temperature, it gave a median of about 0.75 of the measured value, and 0.6 to 1.15 for eight in ten. Most bulk selenides read about 0.7, as did Ge₂Sb₂Te₅, the best-measured film, while one laboratory's films and two Te-rich glasses mostly read high. It followed the changes among bulk Ge–Ga–Se glasses, but among like tellurides it did worse than assuming none. Other temperatures are unchecked, and many such glasses soften or crystallise below 600 K.", "cautions": ["Some of these results are doubtful; see the notes after them."], "at_300_k_w_per_m_k": 0.136, "along_x_y_and_z_at_300_k_w_per_m_k": [0.144, 0.127, 0.137], "by_temperature_w_per_m_k": {"100 K": 0.128, "150 K": 0.132, "200 K": 0.134, "250 K": 0.135, "300 K": 0.136, "400 K": 0.136, "500 K": 0.137, "600 K": 0.137}, "notes_on_the_results": {"cautions": ["In this cell, some interpolated modes away from Γ are imaginary, and are left out."]}}, "run_times": ["r²SCAN+rVV10 relaxation, perturbation theory and Allen–Feldman sums in our DFT code (100 atoms): 935 s on 16 vCPUs (AMD EPYC)."]}